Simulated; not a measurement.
{"formula": "Mn2Al3Si2", "space_group": "Cm", "property": "magnetic moments under pressure", "method": {"name": "r²SCAN, from cells of slightly less and more volume with the shape and atoms relaxed, at 0 K", "program": "dft", "known_error": "In our tests of r²SCAN on three strongly magnetic metals, the net moment's fall with pressure was within 12% of the measured one in two of them, but three times too small in YFe₂, and in 29 crystals whose d ln m/d ln V was 1 or more, another meta-GGA found no magnetic order in half, and typically differed by a factor of two in the rest."}, "caution": "The crystal's structure or ground state is in some doubt; see the notes after the results.", "structure": {"cell": {"a": 8.225, "b": 3.015, "c": 8.224, "beta": 115.28}, "sites": [["Mn", "2a", 0, 0, 0], ["Mn", "2a", 0.2867, 0, 0.3581], ["Al", "2a", 0.0542, 0, 0.501], ["Al", "2a", 0.2314, 0, 0.8737], ["Al", "2a", 0.4214, 0, 0.7005], ["Si", "2a", 0.5326, 0, 0.2431], ["Si", "2a", 0.7586, 0, 0.127]], "relaxed_in": "r²SCAN", "starting_structure": "a calculated one from the Alexandria database"}, "values": {"log_moment_slope_with_log_volume": 12.2, "hydrostatic_bulk_modulus_GPa": 123}, "ground_state": {"method": "r²SCAN", "program": "dft", "energy_above_hull_meV_per_atom": 130, "magnetic_order": "antiferromagnetic"}, "notes_on_the_results": {"notes": ["With 2% less and more volume (steps of 0.02 in ln V), and the shape and atoms relaxed, in the same magnetic order, the pressure changes by +2.62 and −2.30 GPa, which is a bulk modulus of 123 GPa. Each 1% of volume changes a by 0.28%, b by 0.42% and c by 0.30%, and the angles too.", "The integral of the spin density's size, which is 0.29 μB per atom, changes by −24.84% when squeezed and by +23.92% when stretched, so d ln m/d ln V is 12.19.", "The remaining notes are on the crystal's structure and ground state.", "DFT often gives a metal weak moments that the real one lacks, so this one's may not be real."]}, "run_times": {"this_property": ["r²SCAN relaxation in a fixed cell, 10 runs (14 atoms, 462 k-points, spin-polarised): from 46 s (2 steps) to 92 s (5 steps) on 16 vCPUs (AMD EPYC), summing to 12 min."]}}